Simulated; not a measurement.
{"material": "amorphous SiO₂/largely crystalline HfO₂ with an oxide layer of 75% Ge and 25% Al", "family": "dipole layers between amorphous silica and largely crystalline hafnia", "design": {"dopant": "Ge", "codopant": "Al", "share": 25}, "added_cations_1e14_per_cm2": {"Al": 1.81, "Ge": 5.44}, "method": "Learned potentials made this structure. NEP89 quenched the two films, and PET-MAD relaxed them, and then, with every mass set to 25 u, melted the middle of the stack at 5000 K, held it at 3200 K for 4.5 ps, cooled it to 1400 K in 9 ps and then to 100 K, and relaxed it. r²SCAN at 500 eV (PAW, Γ point, dipole correction) then relaxed it for up to 12 steps, towards 0.12 eV/Å. Atoms tagged 0 stayed where the potentials put them, and those tagged 2 moved as one body. The undoped stacks' and crystalline oxides' values were calculated beforehand in the DFT code, with the same PAW files. A threshold shift is the vacuum step of a blank, which is the same stack with a layer of HfO₂, less this stack's.", "check_against_measurements": "This method missed its check: for six elements, differences between mean shifts were 0.32 V off, where 0.25 was allowed and predicting no change gives 0.44. That supports a large change's direction, and not its size. The other quantities are unchecked. Measured with Al alone, in other stacks: +40 mV for each 10¹⁴/cm² (Suarez-Segovia et al., IEEE Electron Device Letters), and +0.12 V for 0.56 nm of its oxide (Zheng et al., IEEE Transactions on Electron Devices, 2022). No measured shift was compared for Ge.", "limits": "There is no silicon channel, gate metal or fixed charge, and the layer was put at the interface by hand. The potentials have no explicit long-range electrostatics. PET-MAD's energies favour large dipoles more than r²SCAN's do, so it probably exaggerates differences between layers. The slab's free faces can set its gap. The melt's height is fixed by an assumed volume for each oxide, which the added thickness mostly repeats.", "note": "This is one small glass. Its step scatters from glass to glass by 0.6 to 1.2 V, depending on the layer, so only the mean of many is a prediction. A state's shares are as the DFT code divides it among the atoms, and another division would give other shares.", "zero_of_the_shifts": "The blank only adds HfO₂ to HfO₂, which should shift nothing, yet its vacuum step lies 0.26 ± 0.05 V from that of the stack with no layer, for an unknown cause. So the zero of these shifts is unsure by about that much, and those from the blank were mostly more negative than the measured ones.", "threshold_shift_of_all_cells_V": {"mean": 0.017, "standard_error": 0.077, "cells": 126, "mean_from_the_stack_with_no_layer": 0.277}, "r2SCAN": {"vacuum_step_hafnia_less_silica_eV": -1.424, "slab_gap_eV": 3.814, "highest_filled_state_shares": {"Si": 0.0, "O": 0.94, "Hf": 0.05, "Ge": 0.0, "Al": 0.0}, "lowest_empty_state_shares": {"Si": 0.0, "O": 0.52, "Hf": 0.44, "Ge": 0.03, "Al": 0.0}, "threshold_shift_V": 0.264, "largest_force_left_eV_per_angstrom": 0.093, "dopants": {"Al": {"effective_coordination_number": 3.93, "oxygen_bond_angstrom": 1.758, "share_of_its_oxygens_on_Si": 0.25, "share_of_its_oxygens_on_Hf": 0.75}, "Ge": {"effective_coordination_number": 4.14, "oxygen_bond_angstrom": 1.761, "share_of_its_oxygens_on_Si": 0.25, "share_of_its_oxygens_on_Hf": 0.5}}, "Si_O_Si_bridges": 44, "oxygens_on_one_Si": 8, "O_O_bonds": 0}, "structure_from_the_learned_potentials": {"cell_angstrom": [10.5, 10.5, 29.0], "elements": "Si Si O O Si O Si O Si Si O O O O O O Si O O Si O O Si O O O O O Si O O O O Si O O Si Si O O Si O Si Si O O Si Si O O O O O O Si O O O O O O O Si O O Si O Si Si O O Si O O O O O O Hf O Hf O O O Hf O O O O O O O Hf O O Hf O O O Hf O Hf Hf Hf Hf O Hf O Hf Hf O Hf O O O O O Hf O O Hf Hf O O Hf Hf O O O O O O O O O Hf Hf O O O Hf O Hf Hf Ge Ge Al O Ge O O O O O O O O Al O Ge O Ge O O O Ge O", "tags": "01010000111000011101111001001111111001100001110001010110001110011110111022211112211121111122122211112122122121122121211221212111121112221121111211111111111111111111111", "positions_angstrom": [[4.026, 0.804, 6.066], [9.656, 3.024, 10.445], [7.85, 9.579, 5.22], [8.056, 6.6, 9.681], [6.425, 9.243, 5.978], [7.815, 1.216, 8.434], [9.622, 6.257, 5.895], [5.628, 2.714, 8.714], [4.408, 8.004, 10.81], [3.107, 2.607, 10.714], [2.158, 5.715, 12.043], [0.784, 2.546, 5.375], [5.471, 4.987, 5.426], [0.204, 5.222, 5.195], [9.85, 6.064, 7.514], [5.412, 7.462, 9.605], [6.938, 2.071, 9.47], [1.623, 10.117, 9.557], [6.724, 6.075, 7.487], [6.552, 6.396, 9.093], [10.293, 4.226, 9.534], [3.74, 3.967, 10.127], [2.444, 4.456, 13.031], [9.876, 7.841, 5.548], [8.093, 5.905, 5.386], [4.591, 9.618, 10.717], [2.8, 4.302, 5.314], [1.184, 4.244, 7.388], [8.833, 6.561, 11.124], [6.456, 1.049, 10.612], [1.576, 6.094, 9.215], [2.424, 1.934, 9.376], [3.668, 4.729, 14.112], [4.833, 4.088, 8.97], [5.948, 5.017, 9.636], [3.598, 0.368, 7.6], [8.024, 10.09, 8.344], [1.617, 6.577, 10.783], [4.867, 7.49, 12.26], [4.524, 2.376, 5.91], [1.084, 0.961, 5.678], [5.212, 10.276, 5.594], [9.383, 9.387, 5.79], [8.689, 9.346, 11.315], [10.38, 1.543, 10.298], [4.123, 1.577, 11.398], [1.238, 4.073, 5.776], [2.177, 0.593, 8.388], [4.113, 4.438, 7.567], [5.703, 0.059, 12.927], [6.049, 7.687, 5.579], [2.795, 7.709, 10.645], [2.629, 0.649, 5.198], [8.08, 9.51, 9.832], [7.108, 10.115, 13.657], [6.734, 9.429, 7.58], [9.28, 9.691, 7.395], [1.032, 0.646, 7.266], [8.06, 3.058, 10.086], [2.356, 3.165, 12.03], [10.473, 6.695, 11.048], [10.432, 10.447, 5.097], [4.257, 4.004, 6.01], [10.236, 1.101, 14.289], [1.173, 4.119, 13.951], [0.738, 0.224, 10.795], [10.264, 9.512, 11.161], [0.467, 5.274, 8.408], [5.213, 0.421, 11.413], [8.338, 7.897, 11.881], [1.578, 0.402, 12.197], [6.55, 6.152, 5.893], [5.392, 9.869, 23.091], [7.858, 8.449, 21.748], [2.842, 9.992, 23.204], [6.76, 1.494, 17.766], [4.019, 8.78, 14.892], [0.143, 1.317, 21.168], [6.606, 2.187, 15.171], [10.365, 10.02, 23.247], [9.694, 1.446, 22.894], [5.793, 6.601, 15.009], [0.172, 8.267, 21.282], [8.456, 10.481, 19.801], [9.461, 4.783, 22.762], [0.967, 8.597, 16.985], [7.555, 0.437, 14.949], [8.848, 8.181, 15.511], [6.435, 8.561, 17.096], [0.13, 4.875, 21.166], [2.954, 6.65, 23.132], [7.882, 4.598, 21.578], [7.714, 3.497, 17.903], [0.457, 3.109, 23.041], [8.327, 6.475, 23.222], [6.614, 10.054, 21.521], [8.866, 8.272, 18.393], [2.131, 0.528, 15.142], [5.238, 5.159, 21.079], [3.72, 10.314, 16.041], [5.422, 1.393, 21.286], [5.122, 7.988, 18.826], [4.097, 8.332, 22.643], [1.787, 3.105, 21.515], [10.116, 1.716, 16.124], [2.61, 8.359, 21.228], [1.498, 10.055, 21.598], [3.619, 8.982, 17.863], [4.149, 1.146, 22.895], [1.868, 8.235, 18.672], [5.907, 10.086, 19.358], [9.519, 8.124, 22.799], [0.267, 6.535, 23.103], [5.289, 8.307, 20.965], [2.687, 4.897, 21.288], [1.006, 6.46, 19.338], [5.674, 1.836, 23.903], [4.651, 5.115, 15.891], [1.142, 3.434, 19.412], [8.544, 3.055, 23.603], [6.823, 6.424, 21.705], [4.368, 4.96, 19.204], [7.933, 0.965, 22.173], [6.048, 3.604, 19.058], [4.216, 5.033, 22.797], [7.65, 10.001, 18.051], [6.745, 8.606, 14.192], [9.116, 2.579, 18.881], [3.531, 6.852, 19.419], [3.373, 3.11, 22.966], [3.298, 4.416, 17.288], [9.297, 0.279, 17.288], [0.672, 6.371, 15.699], [5.445, 6.862, 23.079], [2.627, 1.241, 21.374], [1.58, 6.559, 21.534], [10.129, 0.881, 19.17], [8.412, 2.762, 16.143], [5.905, 4.388, 23.583], [6.013, 3.808, 16.275], [5.21, 1.653, 19.105], [0.974, 1.346, 17.623], [2.348, 2.768, 17.922], [6.734, 2.902, 22.664], [8.525, 4.053, 13.025], [1.055, 0.05, 13.843], [5.108, 7.888, 13.898], [7.718, 6.125, 16.823], [8.208, 6.709, 18.419], [0.548, 3.6, 16.498], [9.122, 4.808, 14.511], [9.75, 3.265, 12.055], [5.123, 6.14, 17.677], [4.936, 1.169, 15.357], [8.196, 10.323, 12.487], [3.632, 3.041, 19.559], [6.872, 6.786, 19.59], [0.143, 4.908, 19.398], [9.022, 5.15, 18.741], [0.089, 8.031, 15.584], [0.645, 8.847, 14.124], [7.197, 7.531, 15.774], [7.142, 3.102, 13.484], [3.756, 1.255, 17.783], [8.155, 5.388, 11.979], [0.225, 4.778, 15.204], [1.223, 9.942, 19.547]]}, "structure_after_r2SCAN": {"cell_angstrom": [10.5, 10.5, 29.0], "elements": "Si Si O O Si O Si O Si Si O O O O O O Si O O Si O O Si O O O O O Si O O O O Si O O Si Si O O Si O Si Si O O Si Si O O O O O O Si O O O O O O O Si O O Si O Si Si O O Si O O O O O O Hf O Hf O O O Hf O O O O O O O Hf O O Hf O O O Hf O Hf Hf Hf Hf O Hf O Hf Hf O Hf O O O O O Hf O O Hf Hf O O Hf Hf O O O O O O O O O Hf Hf O O O Hf O Hf Hf Ge Ge Al O Ge O O O O O O O O Al O Ge O Ge O O O Ge O", "tags": "01010000111000011101111001001111111001100001110001010110001110011110111022211112211121111122122211112122122121122121211221212111121112221121111211111111111111111111111", "positions_angstrom": [[4.026, 0.804, 6.066], [9.606, 3.087, 10.412], [7.85, 9.579, 5.22], [7.967, 6.8, 9.6], [6.425, 9.243, 5.978], [7.815, 1.216, 8.434], [9.622, 6.257, 5.895], [5.628, 2.714, 8.714], [4.311, 8.158, 10.625], [3.002, 2.702, 10.632], [2.094, 5.883, 11.88], [0.784, 2.546, 5.375], [5.471, 4.987, 5.426], [0.204, 5.222, 5.195], [9.85, 6.064, 7.514], [5.293, 7.526, 9.459], [6.946, 2.103, 9.436], [1.578, 10.164, 9.565], [6.724, 6.075, 7.487], [6.48, 6.467, 9.049], [10.312, 4.288, 9.57], [3.716, 4.026, 10.083], [2.241, 4.598, 12.846], [9.876, 7.841, 5.548], [8.093, 5.905, 5.386], [4.53, 9.771, 10.501], [2.8, 4.302, 5.314], [1.184, 4.244, 7.388], [8.78, 6.688, 11.005], [6.426, 1.156, 10.618], [1.59, 6.153, 9.118], [2.371, 1.983, 9.306], [3.438, 4.825, 13.939], [4.849, 4.108, 8.961], [5.924, 5.081, 9.637], [3.598, 0.368, 7.6], [8.024, 10.09, 8.344], [1.555, 6.741, 10.632], [4.747, 7.687, 12.091], [4.524, 2.376, 5.91], [1.084, 0.961, 5.678], [5.212, 10.276, 5.594], [9.383, 9.387, 5.79], [8.616, 9.42, 11.334], [10.314, 1.619, 10.212], [4.008, 1.689, 11.348], [1.238, 4.073, 5.776], [2.177, 0.593, 8.388], [4.113, 4.438, 7.567], [5.525, 0.176, 12.807], [6.049, 7.687, 5.579], [2.698, 7.894, 10.48], [2.629, 0.649, 5.198], [8.019, 9.554, 9.847], [6.912, 10.299, 13.576], [6.734, 9.429, 7.58], [9.28, 9.691, 7.395], [1.032, 0.646, 7.266], [8.039, 3.148, 9.973], [2.154, 3.292, 11.873], [10.41, 6.851, 10.866], [10.432, 10.447, 5.097], [4.257, 4.004, 6.01], [9.916, 1.311, 14.101], [0.912, 4.389, 13.717], [0.659, 0.319, 10.744], [10.182, 9.631, 11.167], [0.467, 5.274, 8.408], [5.105, 0.546, 11.286], [8.323, 7.954, 11.899], [1.462, 0.574, 12.147], [6.55, 6.152, 5.893], [4.845, 10.215, 22.868], [7.31, 8.796, 21.525], [2.295, 10.338, 22.981], [6.294, 1.819, 17.494], [3.666, 9.037, 14.663], [-0.397, 1.674, 20.957], [6.248, 2.419, 14.993], [9.818, 10.366, 23.024], [9.146, 1.792, 22.671], [5.416, 6.849, 14.83], [-0.381, 8.603, 21.059], [7.959, 10.83, 19.572], [8.913, 5.129, 22.538], [0.539, 8.862, 16.818], [7.271, 0.676, 14.861], [8.515, 8.32, 15.357], [6.018, 8.831, 16.89], [-0.403, 5.208, 20.945], [2.406, 6.996, 22.909], [7.334, 4.944, 21.354], [7.266, 3.892, 17.658], [-0.09, 3.455, 22.818], [7.779, 6.822, 22.999], [6.066, 10.4, 21.298], [8.408, 8.605, 18.204], [1.774, 0.778, 15.047], [4.708, 5.484, 20.856], [3.382, 10.551, 15.858], [4.874, 1.74, 21.062], [4.658, 8.3, 18.607], [3.549, 8.678, 22.42], [1.239, 3.451, 21.292], [9.689, 1.975, 15.91], [2.062, 8.705, 21.005], [0.951, 10.402, 21.375], [3.172, 9.316, 17.668], [3.601, 1.492, 22.672], [1.425, 8.573, 18.512], [5.421, 10.425, 19.125], [8.972, 8.471, 22.576], [-0.281, 6.881, 22.88], [4.75, 8.652, 20.742], [2.14, 5.243, 21.064], [0.519, 6.803, 19.142], [5.127, 2.182, 23.68], [4.283, 5.378, 15.698], [0.673, 3.775, 19.18], [7.997, 3.401, 23.38], [6.275, 6.77, 21.482], [3.88, 5.265, 18.972], [7.385, 1.312, 21.95], [5.573, 3.934, 18.798], [3.669, 5.379, 22.574], [7.185, 10.337, 17.824], [6.461, 8.815, 14.093], [8.619, 2.935, 18.672], [3.058, 7.184, 19.184], [2.826, 3.456, 22.743], [2.874, 4.711, 17.048], [8.849, 0.585, 17.095], [0.413, 6.611, 15.484], [4.898, 7.208, 22.856], [2.079, 1.587, 21.151], [1.033, 6.906, 21.311], [9.63, 1.239, 18.958], [8.026, 3.065, 15.962], [5.358, 4.734, 23.36], [5.639, 4.069, 16.042], [4.745, 1.991, 18.845], [0.506, 1.653, 17.445], [1.884, 3.075, 17.677], [6.187, 3.249, 22.44], [8.318, 4.152, 12.86], [0.756, 0.269, 13.723], [4.808, 8.162, 13.719], [7.271, 6.362, 16.687], [7.764, 7.044, 18.255], [0.22, 3.836, 16.259], [8.852, 5.006, 14.317], [9.58, 3.271, 12.027], [4.682, 6.442, 17.482], [4.613, 1.358, 15.132], [8.071, 10.401, 12.475], [3.152, 3.354, 19.328], [6.403, 7.129, 19.392], [-0.318, 5.239, 19.186], [8.568, 5.488, 18.568], [-0.254, 8.242, 15.402], [0.327, 9.072, 13.968], [6.824, 7.758, 15.61], [6.894, 3.256, 13.289], [3.324, 1.597, 17.511], [8.1, 5.442, 11.732], [-0.037, 5.024, 14.977], [0.722, 10.285, 19.342]]}, "run_times": ["melt and quench of 2 cells with the learned potential PET-MAD, 64 runs (167 atoms): 1,915 to 5,042 s each on 4 vCPUs (AMD EPYC, Intel Xeon).", "r²SCAN relaxation, 128 runs (167 atoms): 102 to 1,306 s each on 16 vCPUs (AMD EPYC, Intel Xeon).", "HSE06 single point, 4 runs (167 atoms): 376 to 426 s each on 16 vCPUs (AMD EPYC)."]}